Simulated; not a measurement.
{"material": "Ni₂In₃ with Fe on 1 of 8 Ni sites", "family": "alloyed compounds of solder joints and wire bonds", "design": {"compound": "Ni2In3", "pad_additive": "Fe", "pad_percent": 10, "solder_additive": "none", "solder_percent": 50}, "formula": "Ni7FeIn12", "started_from": "a measured structure of the plain compound (Zeitschrift für Metallkunde 41, 401, 1950; Crystallography Open Database 1538148)", "space_group_of_that_start": "P-3m1", "method": "r²SCAN, at 0 K, with the cell and atoms relaxed and without spin–orbit coupling", "check_against_measurements": {"summary": "For plain compounds the change of volume passed its check against diffraction, where differences between two missed by 1.6 percentage points (root mean square, 106 crystals), or 2.1 for those of Fe and Co (19). So did an additive's effect on it in alloys without Fe or Co, missing by 0.8 in 10 series. The heat was compared with calorimetry on 52 crystals, and on 11 additions, whose effects it missed by 3.7 kJ for each mole of atoms, against a bar of 2.5, and the energy above rivals is unchecked.", "properties": {"change of volume": {"bar": "missed, with an error in an additive's effect of 1.01 percentage points in alloys with Fe or Co, the only ones that missed, against a bar of 1 and 1.7 for predicting no change", "least_change_taken_as_resolved": "2.2 percentage points"}, "heat of reaction": {"bar": "missed, with an error in a change of 11 kJ for each mole of atoms, against a bar of 8 and 27 for predicting no change", "least_change_taken_as_resolved": "11.1 kJ/mol of atoms"}}}, "warnings": "The compound is in the lowest of the ordered structures that were tried, which isn't always the one that is known, and it may form only when hot or under pressure. Most measured compounds of Cu, Ni, Fe and Co give out more heat than is calculated, so a positive heat needn't mean that one doesn't form. The rivals are the elements and a list of binary compounds, calculated in the same way, with no solid solutions or ternary compounds. Phonons aren't tested.", "volume_change_on_forming_from_the_solid_elements_percent": -11.22, "heat_of_formation_kJ_per_mole_of_atoms": -15.61, "energy_above_its_rivals_kJ_per_mole_of_atoms": 3.65, "rivals_lowest_mixture_by_shares_of_the_atoms": {"Fe": 0.05, "Ni2In3": 0.65, "Ni3In7": 0.3}, "largest_move_of_an_atom_on_relaxing_angstrom": 0.06, "largest_strain_of_the_cells_shape_percent": 0.1, "passes_the_test_of_stability": true, "test_of_stability": "On relaxing, no atom moves by over 0.6 Å and the cell's shape strains by at most 12%. The crystal also lies at most 5 kJ for each mole of atoms above its rivals, or, if the compound without additives already lies above its own rivals, at most 5 kJ more than that.", "volume_cubic_angstrom_per_atom": 17.785, "density_g_per_cm3": 8.611, "structure_before_relaxing": {"cell_angstrom": [[6.8575, 0.0, 0.0], [2.6706, 6.3161, 0.0], [2.7912, 1.8503, 8.0838]], "symbols": ["Fe", "Ni", "In", "In", "In", "Ni", "Ni", "In", "In", "In", "Ni", "Ni", "In", "In", "In", "Ni", "Ni", "In", "In", "In"], "fractional_positions": [[0.09917, 0.76583, 0.78375], [0.90083, 0.23417, 0.71625], [-0.0, 0.0, 0.5], [0.84617, 0.51283, 0.91025], [0.15383, 0.48717, 0.58975], [0.09917, 0.76583, 0.28375], [0.90083, 0.23417, 0.21625], [0.0, 0.0, 0.0], [0.84617, 0.51283, 0.41025], [0.15383, 0.48717, 0.08975], [0.59917, 0.26583, 0.53375], [0.40083, 0.73417, 0.46625], [0.5, 0.5, 0.25], [0.34617, 0.01283, 0.66025], [0.65383, 0.98717, 0.33975], [0.59917, 0.26583, 0.03375], [0.40083, 0.73417, 0.96625], [0.5, 0.5, 0.75], [0.34617, 0.01283, 0.16025], [0.65383, 0.98717, 0.83975]]}, "structure_after_relaxing": {"cell_angstrom": [[6.8925, -0.0061, 0.0001], [2.6787, 6.348, 0.0015], [2.804, 1.8598, 8.1273]], "symbols": ["Fe", "Ni", "In", "In", "In", "Ni", "Ni", "In", "In", "In", "Ni", "Ni", "In", "In", "In", "Ni", "Ni", "In", "In", "In"], "fractional_positions": [[0.09345, 0.75936, 0.78714], [0.90292, 0.23723, 0.71421], [0.00173, 0.00264, 0.49694], [0.83996, 0.50922, 0.91324], [0.15763, 0.48903, 0.58667], [0.09645, 0.76164, 0.28491], [0.9033, 0.23657, 0.21616], [0.00077, 0.00467, 0.00099], [0.84288, 0.51011, 0.41116], [0.15779, 0.48703, 0.09035], [0.59647, 0.2621, 0.53475], [0.40673, 0.73755, 0.46279], [0.5, 0.49962, 0.25012], [0.34395, 0.01163, 0.66028], [0.6575, 0.9896, 0.33824], [0.59539, 0.26252, 0.03602], [0.40166, 0.73822, 0.96591], [0.50453, 0.49972, 0.74873], [0.34445, 0.00863, 0.16267], [0.65245, 0.99291, 0.83872]]}, "additives_sites": "One ordered arrangement, the lowest that the learned potential PET-MAD found on relaxing candidates. It also gave the starting volume.", "moments_from_a_parallel_start_bohr_magnetons": [2.47, -0.04, -0.01, -0.01, -0.01, -0.04, 0.01, -0.01, -0.0, -0.01, -0.02, -0.03, -0.0, -0.01, -0.0, -0.01, -0.05, -0.01, 0.0, -0.01], "unused_percentage": "Where the design's additive is \"none\", nothing is added, and the percentage beside it has no effect.", "run_times": ["search of arrangements with the learned potential PET-MAD (20 atoms): 13 s on 16 vCPUs (AMD EPYC).", "r²SCAN relaxation of the cell, 2 runs (20 atoms): 2,479 to 3,229 s each on 16 vCPUs (Intel Xeon).", "r²SCAN relaxation of the cell, 2 runs (20 atoms): 1,284 to 1,576 s each on 60 vCPUs (Intel Xeon)."]}